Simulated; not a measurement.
{"formula": "K2UZr2Te6", "space_group": "C2/m", "property": "electric field gradients and quadrupole couplings", "method": {"name": "r²SCAN+rVV10", "program": "dft", "known_error": "In our tests on 74 crystals, none a known magnet or with a U, 83 quadrupole couplings lay typically 10% from the measured ones, but small ones can be far off, and in four salts with nearly degenerate d orbitals Fe's Mössbauer splittings were mostly 1.6 to 3 times too large."}, "notes": ["The gradients are for atoms at rest. Vzz is the tensor's principal value of largest size. A coupling is the size of eQVzz/h, for the isotope's tabulated quadrupole moment Q (Stone, IAEA, INDC(NDS)-0833, 2021). A site's number counts its element's sites in the structure's order.", "Spin–orbit coupling is left out, which can move the gradients at and beside U and Te. In our tests it moved some heavy elements' by next to nothing, and Bi's in Bi₂Se₃ by over half.", "The gradients are those of the magnetic state, whose order, uneven filling of the orbitals or slight distortion can give a site a gradient or an asymmetry that the structure's symmetry forbids. Where it makes a site's atoms differ, the largest is given. An NQR line leaves out the hyperfine field of that order, which would split it.", "The remaining notes are on the crystal's structure and ground state.", "A partly filled 5f shell has several states in r²SCAN, and a calculation can end in one that is up to 0.1 eV per atom above the lowest, with another gap and another ranking of the magnetic orders. In our tests, r²SCAN's volumes for metals with moments on uranium ran from 4% too small to 7% too large.", "DFT can miss strong correlation in the 5f bands of uranium, so the real states at the Fermi level may be quite different.", "r²SCAN+rVV10 can give a metal moments that are too large, or that the real one lacks, and can choose the wrong order."], "caution": "Some of these results are doubtful; see the notes after them.", "structure": {"cell": {"a": 7.279, "b": 12.683, "c": 8.688, "beta": 105.56}, "sites": [["K", "4g", 0, 0.16, 0], ["U", "2c", 0, 0, 0.5], ["Zr", "4h", 0, 0.3323, 0.5], ["Te", "4i", 0.2889, 0, 0.2909], ["Te", "8j", 0.2434, 0.1741, 0.7092]], "relaxed_in": "r²SCAN+rVV10", "starting_structure": "a calculated one from the Alexandria database"}, "values": {"sites": {"K": {"Vzz_1e21_V_per_m2": -1.05, "asymmetry": 0.24, "Vzz_axis": "at 43° to its shortest bond (to Te)", "isotope": "39K", "quadrupole_coupling_size_MHz": 1.53, "highest_NQR_line_MHz": 0.772}, "U": {"Vzz_1e21_V_per_m2": null}, "Zr": {"Vzz_1e21_V_per_m2": -2.59, "asymmetry": 0.0, "isotope": "91Zr", "quadrupole_coupling_size_MHz": 11.0, "highest_NQR_line_MHz": 3.3}, "Te1": {"Vzz_1e21_V_per_m2": -5.81, "asymmetry": 0.38}, "Te2": {"Vzz_1e21_V_per_m2": -6.47, "asymmetry": 0.39}}}, "ground_state": {"method": "r²SCAN+rVV10", "program": "dft", "energy_above_hull_meV_per_atom": 25, "magnetic_order": "antiferromagnetic", "kind_of_order_is_decided_in_this_method": false}, "notes_on_the_results": {"notes": ["In 10²¹ V/m², Vzz comes out as −2.77 (asymmetry 0.12) at U. That isn't given as a value, since the f shell may be partly filled, and this calculation can't be relied on for which of its orbitals are filled.", "At Zr, Te1 and Te2, a coarser mesh of k-points may change the gradient by up to a quarter, or by 0.04 × 10²¹ V/m² where it is small.", "The remaining notes are on the crystal's structure and ground state.", "The ground state's moments on uranium are the spins alone, without the orbital moments that spin–orbit coupling brings. The real moments on uranium, and their order, may be quite different, and in many such metals they vanish.", "The magnetic order is undecided, since the lowest states are too close to rank with confidence."]}, "run_times": {"this_property": ["r²SCAN+rVV10 single point with electric field gradients, 2 runs (22 atoms, spin-polarised): 5.1 min (147 k-points) and 7.2 min (300 k-points) on 16 vCPUs (Intel Xeon)."]}}